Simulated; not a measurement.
{"formula": "TiNbAu", "space_group": "P2_1/m", "property": "electric field gradients and quadrupole couplings", "method": {"name": "r²SCAN", "program": "dft", "known_error": "These runs use the DFT code's usual PAW data, as the ground state did."}, "notes": ["The gradients are for atoms at rest. Vzz is the tensor's principal value of largest size. A coupling is the size of eQVzz/h, for the isotope's tabulated quadrupole moment Q (Stone, IAEA, INDC(NDS)-0833, 2021).", "Spin–orbit coupling is left out, which can move the gradients at and beside Au. In our tests it moved some heavy elements' by next to nothing, and Bi's in Bi₂Se₃ by over half.", "The gradients are those of the magnetic state, whose order, uneven filling of the orbitals or slight distortion can give a site a gradient or an asymmetry that the structure's symmetry forbids. Where it makes a site's atoms differ, the largest is given. An NQR line leaves out the hyperfine field of that order, which would split it.", "The remaining notes are on the crystal's structure and ground state.", "r²SCAN can give a metal moments that are too large, or that the real one lacks, and can choose the wrong order."], "caution": "Some of these results are doubtful; see the notes after them.", "structure": {"cell": {"a": 2.85, "b": 4.628, "c": 7.898, "beta": 96.22}, "sites": [["Ti", "2e", 0.0137, 0.25, 0.2275], ["Nb", "2e", 0.6732, 0.25, 0.5667], ["Au", "2e", 0.4368, 0.25, 0.8994]], "relaxed_in": "r²SCAN", "starting_structure": "a calculated one from the Alexandria database"}, "values": {"sites": {"Ti": {"Vzz_1e21_V_per_m2": -1.61, "asymmetry": 0.05, "isotope": "49Ti", "quadrupole_coupling_size_MHz": 9.61, "highest_NQR_line_MHz": 2.06}, "Nb": {"Vzz_1e21_V_per_m2": -7.34, "asymmetry": 0.25, "isotope": "93Nb", "quadrupole_coupling_size_MHz": 56.8, "highest_NQR_line_MHz": 9.42}, "Au": {"Vzz_1e21_V_per_m2": 14.0, "asymmetry": 0.04, "Vzz_axis": "along a (towards a neighbouring Au)", "isotope": "197Au", "quadrupole_coupling_size_MHz": 186, "highest_NQR_line_MHz": 92.9}}}, "ground_state": {"method": "r²SCAN", "program": "dft", "energy_above_hull_meV_per_atom": 73, "magnetic_order": "antiferromagnetic", "kind_of_order_is_decided_in_this_method": false}, "notes_on_the_results": {"notes": ["By Löwdin's projections in the DFT code, Au's d orbitals hold 9.57 electrons, and dxy + dx²−y² − (dxz + dyz)/2 − dz² is −0.04, with z along the axis of Vzz. These counts move charge from anions to cations, so they compare only between sites with like neighbours, and to about 0.03 electron. A positive imbalance makes Vzz more positive, but uneven p orbitals, which aren't counted, often outweigh it.", "The gradient at Au is less sure than the known error says. Those of linear gold(I) were 11 to 38% too small, and those of square-planar gold(III) up to 1.9 mm/s off, most of all where the measured one is near zero.", "At Ti and Nb, a coarser mesh of k-points may change the gradient by up to a quarter, or by 0.04 × 10²¹ V/m² where it is small.", "The remaining notes are on the crystal's structure and ground state.", "Another structure of this formula, one built by analogy with a form of TiNbAg, in space group P4/nmm, lies 65 meV per atom below the crystal.", "The magnetic order is undecided, since the lowest states are too close to rank with confidence."]}, "run_times": {"this_property": ["r²SCAN single point with electric field gradients (12 atoms, 880 k-points, spin-polarised): 2.8 min on 16 vCPUs (Intel Xeon).", "r²SCAN single point with electric field gradients on a coarser k-mesh as a check (12 atoms, 448 k-points, spin-polarised): 62 s on 16 vCPUs (Intel Xeon).", "r²SCAN single point (12 atoms, 448 k-points, spin-polarised): 1.7 min on 16 vCPUs (Intel Xeon).", "Together these used 87 vCPU-minutes."]}}